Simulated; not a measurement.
{"formula": "Sr2Mg2Cu", "space_group": "C2/c", "property": "relaxed structure and formation energy", "method": {"name": "r²SCAN", "program": "dft", "known_error": "On alloys and other crystals with few anions or none in our tests, it missed measured formation enthalpies by 0.05 eV per atom and volumes by 1.5% on average. Its competing phases and elements may have used any of our builds. Put on one zero, their energies agreed within 0.13 meV per atom in nine of ten, but about one magnetic run in fifty ended in another state."}, "notes": ["A learned potential took the relaxation's first steps, and DFT finished it. No distortion of lower symmetry was looked for, except any that an order of spins or orbitals brings, so the crystal may be unstable against one.", "The hull is built from a list of measured and predicted phases of these elements, in the same method. Most of those were relaxed by a learned potential and then loosely by DFT, which in a few left the potential's cell as it was.", "In our tests the cohesive energies of 22 transition metals missed by 0.4 eV per atom on average, and a compound carries its elements' errors in proportion.", "The states at the Fermi level are averaged over about 0.1 eV.", "The formation energy is relative to fcc Sr (ferromagnetic in r²SCAN, unlike the real metal; the moments lower that metal by about 8 meV per Sr atom), hcp Mg and fcc Cu.", "Our list of phases has no other structure of this formula, so none was compared."], "structure": {"cell": {"a": 12.15, "b": 6.908, "c": 7.659, "beta": 108.24}, "sites": [["Sr", "8f", 0.156, 0.085, 0.1363], ["Mg", "8f", 0.0941, 0.3982, 0.4622], ["Cu", "4e", 0, 0.7072, 0.25]], "relaxed_in": "r²SCAN", "before_relaxation": {"source": "a calculated one from the Alexandria database", "space_group": "C2/c", "cell": {"a": 12.342, "b": 6.925, "c": 7.518, "beta": 107.23}, "sites": [["Sr", "8f", 0.1533, 0.0857, 0.1354], ["Mg", "8f", 0.0979, 0.4018, 0.4665], ["Cu", "4e", 0, 0.7123, 0.25]]}}, "values": {"formation_energy_eV_per_atom": 0.005, "energy_above_hull_meV_per_atom": 102, "cohesive_energy_eV_per_atom": 2.18, "band_gap_eV": 0.0, "states_at_fermi_level_per_eV_per_atom": 0.69, "unenhanced_sommerfeld_coefficient_mJ_per_K2_per_mol_of_atoms": 1.63, "density_g_per_cm3": 3.13, "volume_Å3_per_atom": 30.53, "magnetic_order": "none", "dimensions_of_bonding": 3, "is_polar": false, "nearest_neighbours_Å": {"Mg–Cu": 2.71, "Sr–Cu": 3.3}, "neighbours": {"Sr": "2 Cu at 3.30 and 3.49 Å, 6 Mg at 3.56 to 3.80 Å and 6 Sr (1 at 3.89, 2 at 4.01 and 3 at 4.21 Å) [1 more Cu at 4.08 Å]", "Mg": "2 Cu at 2.71 and 2.88 Å, 2 Mg at 2.89 and 3.34 Å and 6 Sr at 3.56 to 3.80 Å", "Cu": "4 Mg (2 at 2.71 and 2 at 2.88 Å) and 4 Sr (2 at 3.30 and 2 at 3.49 Å)"}, "lowest_mixture_of_other_formulas": [{"formula": "SrMg2", "space_group": "P6_3/mmc", "share_of_atoms": 0.6, "formation_energy_eV_per_atom": -0.111, "structure_is_from": "the Materials Project"}, {"formula": "SrCu", "space_group": "P6_3/mmc", "share_of_atoms": 0.4, "formation_energy_eV_per_atom": -0.076, "structure_is_from": "the Materials Project"}], "energy_above_that_mixture_meV_per_atom": 102}, "notes_on_the_results": {"notes": ["No lower state came from starting with parallel or opposed spins. The first, coarse run had moments, which died in the relaxation."]}, "run_times": {"relaxation_and_ground_state": ["The learned potential PET-MAD, first guess at the structure, which DFT may not use (10 atoms): 17 s on 4 vCPUs (Intel Xeon).", "r²SCAN single point, 3 runs (10 atoms): from 10 s (100 k-points, light settings) to 20 s (30 k-points, spin-polarised) on 4 vCPUs (AMD EPYC), summing to 42 s.", "r²SCAN single point, 8 runs: from 11 s (10 atoms, 288 k-points) to 56 s (20 atoms, 60 k-points, spin-polarised, light settings) on 16 vCPUs, summing to 2.9 min.", "r²SCAN relaxation (10 atoms, 135 k-points, spin-polarised, 5 steps): 34 s on 16 vCPUs (AMD EPYC).", "r²SCAN single point with band energies (10 atoms, 144 k-points, bands at 234 k-points): 13 s on 16 vCPUs (AMD EPYC).", "Together these used 63 vCPU-minutes."]}}